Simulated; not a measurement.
{"formula": "K2NiAs2", "space_group": "Cmcm", "property": "spin–orbit splittings at the band edges", "method": {"name": "r²SCAN with spin–orbit coupling", "program": "dft", "known_error": "In our tests on 11 semiconductors with no atom heavier than tellurium, r²SCAN's split-off energies were typically 5% under the measured ones (in Carrier and Wei, arXiv:cond-mat/0403409), while its gaps are usually too narrow, and its spin splittings have had only one test against measurement (Sakano et al., arXiv:1205.3005)."}, "notes": ["The bands, and so the gap, were made self-consistent with spin–orbit coupling, with no atom moved.", "The crystal has an inversion, which with time reversal keeps every level twofold, so no band's spins are split.", "Coordinates of k are in the reciprocal axes of the conventional cell."], "caution": "The crystal's structure or ground state is in some doubt; see the notes after the results.", "values": {"r²SCAN_gap_without_the_coupling_eV": 0.35, "r²SCAN_gap_with_the_coupling_eV": 0.35, "valence_top_at": "zone-boundary point k = (0, 1, 0)", "conduction_bottom_at": "near k = (0.49, 0.03, 0)", "valence_spin_splitting_meV": 0, "valence_spin_splitting_coefficient_α_eV_Å": 0, "conduction_spin_splitting_meV": 0, "conduction_spin_splitting_coefficient_α_eV_Å": 0}, "structure": {"cell": {"a": 6.54, "b": 13.788, "c": 5.689}, "sites": [["K", "4c", 0, 0.2073, 0.25], ["K", "4c", 0, 0.5914, 0.25], ["Ni", "4a", 0, 0, 0], ["As", "8g", 0.185, 0.8978, 0.25]], "relaxed_in": "r²SCAN+rVV10", "starting_structure": "a measured one from the Crystallography Open Database"}, "ground_state": {"method": "r²SCAN+rVV10", "program": "dft", "energy_above_hull_meV_per_atom": 0, "magnetic_order": "none"}, "notes_on_the_results": {"notes": ["Without the coupling, neither edge is a threefold level that lies clear of the other bands, so no split-off energy is given.", "The remaining notes are on the crystal's structure and ground state.", "In r²SCAN+rVV10, a gap as narrow as this crystal's is often half the real one, or less."]}, "run_times": {"this_property": ["r²SCAN single point, 2 runs (10 atoms): 5 s (32 k-points) and 11 s (160 k-points) on 4 vCPUs (AMD EPYC).", "r²SCAN single point with band energies (10 atoms, 96 k-points, bands at 95 k-points): 9 s on 16 vCPUs (AMD EPYC).", "r²SCAN single point with band energies (10 atoms, 96 k-points, bands at 12 k-points): 9 s on 4 vCPUs (AMD EPYC).", "r²SCAN+SOC single point with band energies (10 atoms, 75 k-points, with a search for the band edges over many further k-points): 18 s on 16 vCPUs (AMD EPYC).", "Together these used 8.9 vCPU-minutes."]}}